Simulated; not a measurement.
{"formula": "YAgSn2", "space_group": "P4/mmm", "property": "optical response and colour of a metal", "method": {"name": "r²SCAN", "program": "dft", "known_error": "In our tests on 21 metals, its reflectance near 633 nm missed the measured one by 4 percentage points in the median, but by 19 to 28 in copper, TiN and AuAl₂, and in an earlier test by 38 in VN."}, "notes": ["The spectrum is that of independent particles, without local fields or spin–orbit coupling. The free electrons' damping isn't calculated, but taken as 0.1 eV. The transitions between bands are smeared by 0.1 eV, and their lifetimes, which would smooth peaks and dips, are left out.", "A reflectance is a flat surface's at normal incidence, and the colour is that of its mirror reflection in daylight. They and ε are means over polarisations. The film is free-standing and has that mean ε, and the sunlight is AM1.5G. The sphere is far smaller than the wavelength, and a value for a range is a mean over photon energy.", "r²SCAN puts the filled d bands of Ag too high, so any transitions from them begin too low, in a true metal by some tenths of an eV.", "The lowest plasmon is taken as the first energy at which ε₁ rises through zero with an ε₂ under 2, or under 5 if that zero is sharp. The strongest peak of energy loss can lie far higher. Over 8 eV ε₁ often grazes zero, so the plasmon can be many eV wide, and another zero could have counted. Its energy hasn't been tested against measurement.", "The remaining notes are on the crystal's structure and ground state.", "r²SCAN puts grey tin, the reference for Sn, about 0.1 eV per atom too far below white tin, the metal (against the real difference in Mehl et al., arXiv:2010.07168). So a metal's formation energy can be about 0.1 eV too high for each Sn atom, as our fit to measured intermetallics also finds, with a wide scatter. That changes its energy above the hull only where elemental Sn is a competing phase."], "structure": {"cell": {"a": 4.629, "c": 4.383}, "sites": [["Y", "1a", 0, 0, 0], ["Ag", "1c", 0.5, 0.5, 0], ["Sn", "2e", 0, 0.5, 0.5]], "relaxed_in": "r²SCAN", "starting_structure": "a calculated one from the Materials Project"}, "values": {"unscreened_plasma_energy_of_free_electrons_eV": 5.76, "least_unscreened_plasma_energy_over_polarisations_eV": 5.58, "polarisation_of_plasmon_and_onset": "none, as they are those of the mean ε", "lowest_plasmon_eV": 13.14, "interband_onset_eV": null, "reflectance_percent": {"450 nm": 60, "550 nm": 63, "633 nm": 66, "650 nm": 67}, "permittivity_at_633_nm": {"ε1": -12, "ε2": 19}, "interband_ε2": {"0.5 eV": 84, "0.75 eV": 56, "1 eV": 41, "1.25 eV": 28, "1.5 eV": 29, "2 eV": 18, "3 eV": 12, "5 eV": 7.2}, "plasmonic_quality_−ε1/ε2_at_633_nm": 0.65, "colour_CIELAB": {"L*": 84, "a*": 1, "b*": 3, "C*": 3}, "sunlight_absorbed_by_an_opaque_piece_percent": 31, "daylight_through_a_10_nm_film_percent": 25, "width_of_hyperbolic_range_eV": 0.0, "absorption_of_a_small_sphere_in_water_um2_per_um3": {"400 to 700 nm": 15, "700 to 1350 nm": 4.2}, "mean_interband_ε2_from_800_to_2500_nm": 44}, "ground_state": {"method": "r²SCAN", "program": "dft", "energy_above_hull_meV_per_atom": 65, "magnetic_order": "none"}, "notes_on_the_results": {"notes": ["The free electrons' plasma energy is 5.76 eV (5.6 across c and 6.1 along c). With the transitions between bands, the lowest plasmon lies at 13.14 eV, where the mean ε₁ rises through zero and ε₂, with the free electrons' part, is 0.45.", "The mean ε₂ of the transitions between bands is already over 1 at 0.3 eV, the lowest energy that is looked at, so no onset is given. A clear window, in which it stays under 1 just above the plasmon, is looked for only where the plasmon lies under 5 eV.", "At 633 nm, by axis, ε is −17 + 20i across c and −2.8 + 16i along c. Depending on the polarisation, it reflects 73% across c and 54% along c, a contrast of 19 points.", "The absorption of a small sphere of it in water has no strong, clear peak between 0.5 and 5 eV, but rises to 73 μm² per μm³ by 5 eV. The sphere's plasmon needs ε₁ near −3.5 and a small ε₂."]}, "run_times": {"this_property": ["r²SCAN single point with independent-particle optics (4 atoms, 640 k-points, 320-point k-mesh for the optics, 62 bands, k·p interpolation between the k-points): 46 s on 4 vCPUs (AMD EPYC)."]}}